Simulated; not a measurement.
{"material": "amorphous Hf₀.₆Mg₀.₄O₁.₃₇N₀.₁₅ on 4H-SiC", "family": "amorphous insulators on GaN and silicon carbide", "design": {"channel": "4H-SiC", "host": "Hf", "guest": "Mg", "share": 0.4, "nitrogen": 0.1}, "what": "one cell of amorphous Hf₀.₆Mg₀.₄O₁.₃₇N₀.₁₅", "formula": "Hf26Mg17N6O60", "method": "Quenched from the melt with the learned potential PET-MAD, which also gave the vibrations, and relaxed with its cell in r²SCAN (our DFT code). The gap with vibrations is from one snapshot, so its difference from the gap at rest is noisy. A gap is at Γ. It passes over one filled level for every 20 anions, and up to as many empty ones that are spread over fewer than ten atoms. The optical permittivity is from r²SCAN in VASP.", "check_against_measurements": {"summary": "Barriers for holes were compared with 18 photoemission values from three groups, mostly of simple oxides on GaN. A change of insulator within one group's values was 0.63 eV off, against 1.03 eV for predicting no change, but among the metal oxides alone it was hardly better than predicting no change. Barriers for electrons failed the same check (1.6 eV off, no better than no change), and oxynitrides, the interface's own dipole and the other properties are unchecked.", "properties": {"barrier for holes": {"bar": "missed, with an error in a change of 0.63 eV, where 0.5 was allowed and predicting no change gives 1.03", "least_change_taken_as_resolved": "0.65 eV"}}, "failed": {"barrier for electrons": "an error in a change of 1.63 eV, against a bar of 0.50 and 1.60 for predicting no change"}}, "known_limit": "Against 12 measured cases on GaN and SiC, ten of this method's conduction edges were within about 0.8 eV, as often high as low. MgO's was about 3 eV too low, and that of an oxide of Al and Ti 1.5 eV too high. So a change in the barrier for electrons between insulators was no better than predicting none.", "caveats": ["By our own rule, a cell is partly crystallised if its cations' strongest Bragg peak is over half a perfect crystal's. Glassy ones have 0.15 to 0.4 of it, and some lie between.", "The hybrid's gaps of these glasses can miss those of real films by about 2 eV either way. Silica's is 9.9 eV against a measured 8.9 (Afanas'ev and Stesmans, 2000), and MgO's barriers on GaN are 2.3 eV for holes and 0.1 for electrons, against a measured 1.2 and 2.8 (Supardan and colleagues, 2019)."], "quench_ps": 14.1, "partly_crystallised": false, "density_g_cm3": 7.393, "optical_permittivity_zz": 4.009, "gap_ev": {"r2scan": 3.872, "hse06": 4.687, "dielectric_dependent_pbe0": 5.417, "dielectric_dependent_pbe0_with_vibrations": 5.587}, "cations": {"Hf": {"anions_around": 6.077, "median_bond_angstrom": 2.116}, "Mg": {"anions_around": 4.882, "median_bond_angstrom": 2.043}}, "largest_force_left_ev_angstrom": 0.036, "structure_from_learned_potential": {"lattice_angstrom": [[11.119, 0.0, 0.0], [0.0, 11.119, 0.0], [0.0, 0.0, 11.119]], "sites_fractional": [["O", 0.738, 0.635, 0.0706], ["O", 0.5315, 0.2692, 0.7052], ["O", 0.7124, 0.3536, 0.8924], ["Mg", 0.0489, 0.669, 0.2792], ["N", 0.3747, 0.7689, 0.4606], ["O", 0.9071, 0.5651, 0.878], ["Mg", 0.9906, 0.4552, 0.333], ["Mg", 0.0014, 0.846, 0.4888], ["Hf", 0.6356, 0.9307, 0.8126], ["O", 0.3776, 0.0353, 0.094], ["Hf", 0.6544, 0.1908, 0.5787], ["O", 0.4944, 0.0706, 0.8224], ["N", 0.7271, 0.7662, 0.8259], ["Mg", 0.1819, 0.7787, 0.0727], ["Mg", 0.325, 0.6159, 0.851], ["O", 0.5582, 0.2861, 0.434], ["Hf", 0.58, 0.7122, 0.9951], ["Mg", 0.7964, 0.9967, 0.3363], ["O", 0.2862, 0.4459, 0.788], ["O", 0.5064, 0.873, 0.9332], ["Hf", 0.3436, 0.2142, 0.133], ["Hf", 0.1411, 0.8763, 0.7743], ["Hf", 0.5248, 0.8717, 0.5034], ["O", 0.5161, 0.0607, 0.5371], ["O", 0.2862, 0.0089, 0.7257], ["N", 0.508, 0.6077, 0.8551], ["Hf", 0.7701, 0.5172, 0.2029], ["O", 0.5181, 0.5056, 0.5976], ["O", 0.1455, 0.9173, 0.2004], ["O", 0.9947, 0.7977, 0.839], ["Hf", 0.602, 0.6577, 0.7072], ["O", 0.9841, 0.1329, 0.9933], ["O", 0.1527, 0.5194, 0.2744], ["O", 0.1617, 0.1792, 0.1638], ["Mg", 0.9698, 0.8802, 0.1901], ["O", 0.6231, 0.7116, 0.5282], ["Hf", 0.9952, 0.2767, 0.1288], ["N", 0.2476, 0.1717, 0.9324], ["O", 0.8534, 0.8931, 0.0609], ["Hf", 0.3914, 0.3953, 0.6472], ["O", 0.7933, 0.3041, 0.6199], ["O", 0.2328, 0.0489, 0.4225], ["O", 0.3078, 0.2725, 0.313], ["Mg", 0.5541, 0.4736, 0.4206], ["Hf", 0.7698, 0.729, 0.4202], ["Hf", 0.4106, 0.1536, 0.4016], ["Hf", 0.3, 0.5532, 0.1585], ["O", 0.7609, 0.561, 0.6844], ["O", 0.216, 0.6069, 0.0008], ["O", 0.0521, 0.6113, 0.6618], ["Mg", 0.1367, 0.0402, 0.0636], ["N", 0.474, 0.603, 0.1065], ["Hf", 0.8914, 0.6927, 0.7353], ["Hf", 0.8218, 0.0643, 0.0723], ["O", 0.6693, 0.8818, 0.3917], ["O", 0.4045, 0.5261, 0.3228], ["O", 0.0583, 0.0497, 0.7584], ["O", 0.4931, 0.2613, 0.9951], ["O", 0.2058, 0.9042, 0.9487], ["O", 0.2576, 0.7341, 0.7316], ["O", 0.9376, 0.4563, 0.1489], ["O", 0.6314, 0.3998, 0.1796], ["Hf", 0.2373, 0.6855, 0.5558], ["Hf", 0.6056, 0.2106, 0.873], ["O", 0.7933, 0.3712, 0.3504], ["O", 0.4991, 0.1762, 0.2359], ["O", 0.0124, 0.2818, 0.3131], ["O", 0.3045, 0.741, 0.2117], ["O", 0.5652, 0.8158, 0.161], ["Mg", 0.0342, 0.5373, 0.0117], ["O", 0.7581, 0.147, 0.4271], ["Hf", 0.0809, 0.2043, 0.849], ["Mg", 0.2666, 0.4286, 0.3831], ["O", 0.0045, 0.4094, 0.5096], ["O", 0.3367, 0.3929, 0.085], ["Mg", 0.4192, 0.1136, 0.6758], ["O", 0.697, 0.0682, 0.9408], ["O", 0.9864, 0.354, 0.7753], ["O", 0.6497, 0.6066, 0.3243], ["Mg", 0.0913, 0.1175, 0.3198], ["Mg", 0.8699, 0.7369, 0.9897], ["O", 0.432, 0.9674, 0.3382], ["O", 0.6961, 0.0737, 0.7045], ["Hf", 0.1057, 0.4405, 0.6507], ["O", 0.5363, 0.8474, 0.6844], ["Hf", 0.9015, 0.265, 0.4671], ["O", 0.0184, 0.7128, 0.1106], ["O", 0.8136, 0.2461, 0.1309], ["O", 0.1337, 0.7516, 0.412], ["O", 0.1556, 0.2523, 0.6812], ["O", 0.1249, 0.8961, 0.5944], ["Hf", 0.8237, 0.4233, 0.7798], ["Hf", 0.1609, 0.0893, 0.5975], ["Mg", 0.5302, 0.9881, 0.1858], ["Hf", 0.4927, 0.6924, 0.2633], ["O", 0.8878, 0.6053, 0.3321], ["Hf", 0.6764, 0.2441, 0.2651], ["O", 0.8994, 0.8496, 0.348], ["Mg", 0.2564, 0.3618, 0.936], ["O", 0.6934, 0.0617, 0.2051], ["O", 0.9426, 0.0586, 0.2244], ["O", 0.8693, 0.7644, 0.5692], ["Mg", 0.5226, 0.4336, 0.0435], ["Hf", 0.2691, 0.876, 0.3387], ["O", 0.0113, 0.1194, 0.4941], ["N", 0.2576, 0.4968, 0.5521], ["Hf", 0.3546, 0.0131, 0.9169], ["O", 0.0859, 0.3601, 0.9885], ["O", 0.3431, 0.2283, 0.5611]]}, "structure_after_r2scan": {"lattice_angstrom": [[11.149, 0.095, -0.036], [0.095, 10.995, -0.072], [-0.036, -0.072, 11.175]], "sites_fractional": [["O", 0.736, 0.6241, 0.0689], ["O", 0.5394, 0.2784, 0.7084], ["O", 0.7291, 0.3436, 0.888], ["Mg", 0.0406, 0.6739, 0.2873], ["N", 0.3667, 0.7809, 0.4751], ["O", 0.9059, 0.565, 0.8793], ["Mg", 0.9978, 0.4506, 0.3391], ["Mg", 0.9917, 0.8702, 0.4879], ["Hf", 0.6341, 0.9312, 0.808], ["O", 0.3796, 0.0333, 0.0874], ["Hf", 0.656, 0.1909, 0.58], ["O", 0.4927, 0.0768, 0.8178], ["N", 0.7187, 0.7602, 0.8303], ["Mg", 0.1819, 0.7777, 0.0792], ["Mg", 0.3181, 0.6153, 0.8564], ["O", 0.5654, 0.2852, 0.4285], ["Hf", 0.5797, 0.7067, 0.9808], ["Mg", 0.7935, 0.9935, 0.328], ["O", 0.2756, 0.4438, 0.7894], ["O", 0.5006, 0.8699, 0.9234], ["Hf", 0.342, 0.2122, 0.1336], ["Hf", 0.1293, 0.8727, 0.7883], ["Hf", 0.5231, 0.8774, 0.5011], ["O", 0.5084, 0.0678, 0.542], ["O", 0.2833, 0.0104, 0.7236], ["N", 0.5008, 0.6013, 0.8364], ["Hf", 0.7741, 0.5116, 0.2048], ["O", 0.5305, 0.5113, 0.5838], ["O", 0.1448, 0.9227, 0.2038], ["O", 0.9843, 0.7962, 0.8449], ["Hf", 0.6018, 0.6582, 0.6975], ["O", 0.9866, 0.1308, 0.9928], ["O", 0.155, 0.5241, 0.2829], ["O", 0.1636, 0.1763, 0.1657], ["Mg", 0.9693, 0.8802, 0.185], ["O", 0.6232, 0.7165, 0.5221], ["Hf", 0.9953, 0.2726, 0.1317], ["N", 0.2499, 0.1723, 0.9329], ["O", 0.8506, 0.8911, 0.0584], ["Hf", 0.4042, 0.4183, 0.6546], ["O", 0.8001, 0.2984, 0.619], ["O", 0.2334, 0.0523, 0.432], ["O", 0.3069, 0.2781, 0.313], ["Mg", 0.5597, 0.4738, 0.4091], ["Hf", 0.7705, 0.7309, 0.4197], ["Hf", 0.4128, 0.1648, 0.4036], ["Hf", 0.2971, 0.553, 0.1664], ["O", 0.7644, 0.5603, 0.6807], ["O", 0.2144, 0.6045, 0.0074], ["O", 0.0428, 0.6033, 0.6656], ["Mg", 0.1445, 0.0391, 0.0616], ["N", 0.4719, 0.6031, 0.0957], ["Hf", 0.8901, 0.6916, 0.7311], ["Hf", 0.8218, 0.0647, 0.0664], ["O", 0.6664, 0.8831, 0.3849], ["O", 0.4093, 0.5296, 0.3186], ["O", 0.0506, 0.0449, 0.7639], ["O", 0.5004, 0.2623, 0.9992], ["O", 0.2065, 0.9015, 0.9532], ["O", 0.2481, 0.7345, 0.744], ["O", 0.9439, 0.4546, 0.1558], ["O", 0.6284, 0.401, 0.1931], ["Hf", 0.2283, 0.7032, 0.5635], ["Hf", 0.6075, 0.2144, 0.873], ["O", 0.7978, 0.3658, 0.3539], ["O", 0.4972, 0.1744, 0.2374], ["O", 0.0144, 0.2726, 0.3159], ["O", 0.3099, 0.7434, 0.2137], ["O", 0.5708, 0.8166, 0.1452], ["Mg", 0.032, 0.5366, 0.016], ["O", 0.757, 0.142, 0.4262], ["Hf", 0.0831, 0.2043, 0.8506], ["Mg", 0.2748, 0.4361, 0.3935], ["O", 0.0141, 0.397, 0.5113], ["O", 0.3361, 0.392, 0.089], ["Mg", 0.408, 0.1332, 0.6774], ["O", 0.6978, 0.0669, 0.9345], ["O", 0.996, 0.3555, 0.7755], ["O", 0.6536, 0.6104, 0.3182], ["Mg", 0.0908, 0.1046, 0.3152], ["Mg", 0.8628, 0.731, 0.9866], ["O", 0.4327, 0.9671, 0.3371], ["O", 0.6984, 0.067, 0.6973], ["Hf", 0.1163, 0.438, 0.6511], ["O", 0.5376, 0.8483, 0.6802], ["Hf", 0.9038, 0.2563, 0.4656], ["O", 0.0188, 0.7122, 0.1153], ["O", 0.813, 0.2493, 0.1311], ["O", 0.1301, 0.7655, 0.4115], ["O", 0.1553, 0.2373, 0.6743], ["O", 0.1176, 0.8793, 0.6065], ["Hf", 0.8313, 0.4215, 0.7767], ["Hf", 0.1489, 0.0725, 0.6013], ["Mg", 0.5296, 0.9888, 0.1843], ["Hf", 0.5005, 0.6955, 0.2466], ["O", 0.8874, 0.6, 0.3372], ["Hf", 0.6766, 0.2402, 0.268], ["O", 0.8982, 0.8454, 0.3412], ["Mg", 0.253, 0.3652, 0.94], ["O", 0.6928, 0.0618, 0.1976], ["O", 0.9387, 0.0585, 0.2202], ["O", 0.8678, 0.774, 0.57], ["Mg", 0.5191, 0.4283, 0.0595], ["Hf", 0.2712, 0.8773, 0.3423], ["O", 0.9996, 0.0875, 0.4884], ["N", 0.2624, 0.5133, 0.5595], ["Hf", 0.3582, 0.0076, 0.9096], ["O", 0.0839, 0.3573, 0.9919], ["O", 0.3604, 0.2652, 0.5581]]}, "run_times": ["r²SCAN and HSE06 on the channel's crystal in our DFT code (8 atoms): 8 s on 16 vCPUs (Intel Xeon).", "melt, quench and vibrations of the glass with PET-MAD, 6 runs (109 atoms): 982 to 1,093 s each on 4 vCPUs (Intel Xeon).", "r²SCAN relaxation of the glass in our DFT code, 6 runs (109 atoms): 286 to 895 s each on 16 vCPUs (Intel Xeon).", "levels of the glass in our DFT code, once with HSE06 and twice with dielectric-dependent PBE0, 6 runs (109 atoms): 573 to 1,257 s each on 16 vCPUs (Intel Xeon).", "melt and quench of the insulator on the channel with PET-MAD, 10 runs (280 atoms): 1,103 to 1,906 s each on 16 vCPUs (AMD EPYC, Intel Xeon).", "r²SCAN relaxation of the stack in our DFT code, 10 runs (376 atoms): 201 to 757 s each on 16 vCPUs (Intel Xeon)."]}